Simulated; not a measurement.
{"formula": "ScWMoO6", "space_group": "P-31c", "property": "electric field gradients and quadrupole couplings", "method": {"name": "r²SCAN+U (U = 3 eV on W and 2.7 eV on Mo)", "program": "dft", "known_error": "In our tests on 74 crystals, none a known magnet or with a U, 83 quadrupole couplings lay typically 10% from the measured ones, but small ones can be far off, and in four salts with nearly degenerate d orbitals Fe's Mössbauer splittings were mostly 1.6 to 3 times too large."}, "notes": ["The gradients are for atoms at rest. Vzz is the tensor's principal value of largest size. A coupling is the size of eQVzz/h, for the isotope's tabulated quadrupole moment Q (Stone, IAEA, INDC(NDS)-0833, 2021).", "Spin–orbit coupling is left out, which can move the gradients at and beside W. In our tests it moved some heavy elements' by next to nothing, and Bi's in Bi₂Se₃ by over half.", "We haven't compared a gradient at W with measurement, so the known error doesn't cover it.", "The gradients are those of the magnetic state, whose order, uneven filling of the orbitals or slight distortion can give a site a gradient or an asymmetry that the structure's symmetry forbids. Where it makes a site's atoms differ, the largest is given. An NQR line leaves out the hyperfine field of that order, which would split it.", "The remaining notes are on the crystal's structure and ground state.", "The gap in r²SCAN+U may be too narrow, but a U on Mo or W can also open a gap in a crystal that is really a metal.", "r²SCAN+U can choose the wrong magnetic order, or give one to a crystal that really has none."], "values": {"sites": {"Sc": {"Vzz_1e21_V_per_m2": 2.24, "asymmetry": 0.0, "Vzz_axis": "along c", "isotope": "45Sc", "quadrupole_coupling_size_MHz": 11.9, "highest_NQR_line_MHz": 2.56}, "W": {"Vzz_1e21_V_per_m2": 7.7, "asymmetry": 0.0}, "Mo": {"Vzz_1e21_V_per_m2": 1.12, "asymmetry": 0.0, "isotope": "95Mo", "quadrupole_coupling_size_MHz": 0.595, "highest_NQR_line_MHz": 0.178}, "O": {"Vzz_1e21_V_per_m2": 4.0, "asymmetry": 0.65, "isotope": "17O", "quadrupole_coupling_size_MHz": 2.48, "highest_NQR_line_MHz": 0.694}}}, "structure": {"cell": {"a": 5.215, "c": 8.903}, "sites": [["Sc", "2c", "1/3", "2/3", 0.25], ["W", "2d", "2/3", "1/3", 0.25], ["Mo", "2b", 0, 0, 0], ["O", "12i", 0.0261, 0.3575, 0.6319]], "relaxed_in": "r²SCAN+U (U = 3 eV on W and 2.7 eV on Mo)", "starting_structure": "a calculated one from the Alexandria database"}, "ground_state": {"method": "r²SCAN+U", "program": "dft", "energy_above_hull_meV_per_atom": 51, "magnetic_order": "antiferromagnetic"}, "run_times": {"this_property": ["r²SCAN+U single point with electric field gradients (18 atoms, 245 k-points, spin-polarised): 16 s on 16 vCPUs (AMD EPYC)."]}}